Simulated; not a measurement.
{"material": "Tl(0001) on AlN(11−20) (wurtzite structure)", "family": "metal films on covalent crystals", "design": {"metal": "Tl(0001)", "substrate": "AlN(11-20)"}, "interface": "Tl(0001) on AlN(11−20) (wurtzite structure)", "metal_structure": "hcp", "model": "A clean film on a clean face, at 0 K. It is strained to a common cell with at least six of its atoms to a layer, and never to a smaller one or a multiple of that, even where the two lattices match, so it usually meets the face at many different sites. The work of adhesion is the work to part them, or twice the metal's surface energy if that is less. The contact angle follows from it by the Young–Dupré equation.", "method": "r²SCAN+rVV10 with PAW at 450 eV, in the DFT code. The learned potential PET-MAD searched for the face's reconstruction and the film's placing, and DFT relaxed the lowest that it found, with the ceramic's lower half held and the film's outer layers rigid. There is no dipole correction. Each material's crystal and surface energy, and an insulator's band edges, were calculated once beforehand, and aren't among this design's timed runs.", "check_against_measurements": {"summary": "This method failed its check. The work of adhesion was compared with published wetting, mostly read at second hand. Nearly all is of liquid drops, whose works were divided by 0.78, the median ratio of the liquids' measured tensions to the calculated surface energies. On 27 pairs, changes were 0.65 J/m² off, where 0.45 was allowed and predicting none gives 0.61, and the values were 0.7 J/m² too high on average, perhaps because the measured faces were oxidised. Changes of metal on one crystal were 0.44 off, against 0.70, and changes of crystal 0.92, against 0.36. The angle was not scored, and the height and the barrier are unchecked. Only six of the listed crystals were compared, and no film of Sb, Bi or a compound.", "properties": {}}, "work_of_adhesion_J_per_m2": 0.66, "work_to_part_J_per_m2": 0.66, "work_to_part_before_sides_relax_J_per_m2": 0.82, "work_to_part_by_PET_MAD_J_per_m2": 0.43, "given_back_as_sides_relax_J_per_m2": {"film": 0.07, "ceramic": 0.08}, "contact_angle_degrees": 66, "metal_surface_energy_J_per_m2": 0.47, "ceramic_surface_energy_mean_of_both_faces_J_per_m2": 2.71, "first_layer_above_highest_ceramic_atom_angstrom": 2.58, "first_layer_to_nearest_ceramic_atom": {"Tl–Al": {"least_angstrom": 2.97, "mean_angstrom": 3.15, "film_atoms": 10, "film_atoms_near_the_least": 9, "near_means_within_angstrom": 0.35}, "Tl–N": {"least_angstrom": 2.66, "mean_angstrom": 2.96, "film_atoms": 10, "film_atoms_near_the_least": 7, "near_means_within_angstrom": 0.35}}, "in_the_top_angstrom_of_a_cell_of_the_bare_face": "2 N and 2 Al", "area_angstrom2": 106.9, "film_principal_strains": [0.0555, -0.0393], "angle_as_laid_between_film_shortest_in_plane_bond_and_face_shortest_repeat_degrees": 8.8, "k_mesh": [4, 2, 1], "electron_barrier_with_HSE06_edges_eV": 2.7, "ceramic_HSE06_gap_on_its_mesh_eV": 5.63, "barrier_range_over_the_middle_atoms_eV": 0.11, "barrier_definition": "The bulk's HSE06 conduction edge, lined up on the electrostatic potential at the slab's middle atoms, less the slab's r²SCAN+rVV10 Fermi level. The range is the span of those atoms' line-ups. That span is between single sites of a thin, relaxed slab, and isn't the mean's error. In 173 test designs the innermost atoms alone moved the mean by at most about 0.25 eV.", "bulk_HSE06_and_r2SCAN_edges_seconds_on_16_CPUs": 20, "structure_relaxed_by_PET_MAD": {"cell_angstrom": [[-5.374, 4.973, 0.0], [-10.749, -9.945, 0.0], [0.0, 0.0, 29.804]], "elements": ["Al", "Al", "Al", "Al", "Al", "Al", "Al", "Al", "N", "N", "N", "N", "N", "N", "N", "N", "Al", "Al", "Al", "Al", "N", "N", "N", "N", "Al", "Al", "Al", "Al", "N", "N", "N", "N", "Al", "Al", "Al", "Al", "N", "N", "N", "N", "Al", "Al", "Al", "Al", "N", "N", "N", "N", "Al", "Al", "Al", "Al", "Al", "Al", "Al", "Al", "N", "N", "N", "N", "N", "N", "N", "N", "Al", "Al", "Al", "Al", "Al", "Al", "Al", "Al", "N", "N", "N", "N", "N", "N", "N", "N", "Al", "Al", "Al", "Al", "N", "N", "N", "N", "Al", "Al", "Al", "Al", "N", "N", "N", "N", "Tl", "Tl", "Tl", "Tl", "Tl", "Tl", "Tl", "Tl", "Tl", "Tl", "Tl", "Tl", "Tl", "Tl", "Tl", "Tl", "Tl", "Tl", "Tl", "Tl", "Tl", "Tl", "Tl", "Tl", "Tl", "Tl", "Tl", "Tl", "Tl", "Tl", "Tl", "Tl", "Tl", "Tl", "Tl", "Tl", "Tl", "Tl", "Tl", "Tl"], "positions_angstrom": [[-6.111, -5.057, 5.665], [-11.485, -5.057, 5.665], [-0.736, -0.084, 5.665], [-6.111, -0.084, 5.665], [-10.015, -2.571, 5.665], [-10.015, -7.544, 5.665], [-4.64, 2.401, 5.665], [-4.64, -2.571, 5.665], [-6.269, -1.848, 5.5], [-11.644, -1.848, 5.5], [-11.644, -6.821, 5.5], [-6.269, 3.124, 5.5], [-9.856, -4.335, 5.5], [-15.23, -4.335, 5.5], [-4.481, 0.638, 5.5], [-9.856, 0.638, 5.5], [-8.949, -4.956, 6.987], [-14.324, -4.956, 6.987], [-3.575, 0.017, 6.987], [-8.949, 0.017, 6.987], [-8.956, -1.881, 7.018], [-8.956, -6.853, 7.018], [-3.582, 3.092, 7.018], [-3.582, -1.881, 7.018], [-7.175, -2.469, 6.987], [-12.549, -2.469, 6.987], [-12.549, -7.442, 6.987], [-7.175, 2.504, 6.987], [-7.168, -4.367, 7.019], [-12.542, -4.367, 7.019], [-1.794, 0.606, 7.019], [-7.168, 0.606, 7.019], [-6.27, -4.969, 8.59], [-11.645, -4.969, 8.59], [-0.896, 0.004, 8.59], [-6.27, 0.004, 8.59], [-6.27, -1.894, 8.59], [-11.645, -1.894, 8.59], [-11.645, -6.867, 8.59], [-6.27, 3.078, 8.59], [-9.853, -2.483, 8.59], [-9.853, -7.456, 8.59], [-4.479, 2.49, 8.59], [-4.479, -2.483, 8.59], [-9.853, -4.38, 8.59], [-15.228, -4.38, 8.59], [-4.479, 0.592, 8.59], [-9.853, 0.592, 8.59], [-8.957, -4.977, 10.116], [-14.329, -4.97, 10.135], [-3.579, 0.005, 10.116], [-8.952, 0.0, 10.121], [-7.171, -2.482, 10.119], [-12.543, -2.492, 10.116], [-12.54, -7.456, 10.134], [-7.167, 2.489, 10.122], [-8.962, -1.897, 10.148], [-8.963, -6.877, 10.156], [-3.587, 3.077, 10.152], [-3.586, -1.895, 10.151], [-7.164, -4.382, 10.147], [-12.533, -4.389, 10.156], [-1.782, 0.588, 10.158], [-7.162, 0.591, 10.151], [-6.254, -4.974, 11.701], [-11.634, -4.982, 11.728], [-0.878, 0.004, 11.73], [-6.271, 0.008, 11.728], [-9.859, -2.488, 11.72], [-9.864, -7.464, 11.737], [-4.482, 2.498, 11.72], [-4.493, -2.487, 11.711], [-6.264, -1.884, 11.704], [-11.636, -1.889, 11.697], [-11.641, -6.872, 11.726], [-6.268, 3.084, 11.715], [-9.855, -4.377, 11.703], [-15.218, -4.387, 11.74], [-4.494, 0.608, 11.696], [-9.856, 0.597, 11.704], [-8.808, -5.061, 13.043], [-14.213, -5.054, 13.162], [-3.458, -0.073, 13.037], [-8.853, -0.095, 13.097], [-8.947, -1.885, 13.219], [-8.942, -6.835, 13.227], [-3.569, 3.082, 13.234], [-3.591, -1.857, 13.22], [-7.287, -2.567, 13.074], [-12.679, -2.58, 13.046], [-12.625, -7.535, 13.154], [-7.306, 2.405, 13.081], [-7.155, -4.358, 13.216], [-12.533, -4.36, 13.231], [-1.803, 0.602, 13.232], [-7.195, 0.621, 13.227], [-12.768, 5.646, 15.996], [-10.128, 3.085, 15.623], [-11.09, -0.141, 15.38], [-13.632, 2.364, 16.08], [-14.055, -1.229, 16.088], [-14.628, -4.503, 16.181], [-16.754, 1.214, 15.721], [-17.232, -2.067, 16.079], [-6.947, 4.474, 15.714], [-9.79, 7.054, 15.497], [-11.54, 7.606, 18.803], [-8.896, 5.142, 18.549], [-9.37, 1.674, 18.736], [-12.043, 4.071, 18.885], [-12.531, 0.609, 18.778], [-13.126, -2.907, 18.824], [-15.336, 3.208, 18.764], [-15.847, -0.315, 18.817], [-16.438, -3.836, 18.829], [-19.093, -1.399, 18.749], [-12.844, 5.854, 21.546], [-10.157, 3.368, 21.546], [-10.694, -0.113, 21.546], [-13.382, 2.373, 21.546], [-13.919, -1.108, 21.546], [-14.456, -4.588, 21.546], [-16.606, 1.379, 21.546], [-17.144, -2.102, 21.546], [-6.932, 4.362, 21.546], [-9.619, 6.849, 21.546], [-11.59, 7.346, 24.304], [-8.903, 4.86, 24.304], [-9.44, 1.379, 24.304], [-12.127, 3.865, 24.304], [-12.665, 0.384, 24.304], [-13.202, -3.097, 24.304], [-15.352, 2.87, 24.304], [-15.89, -0.61, 24.304], [-16.427, -4.091, 24.304], [-19.114, -1.605, 24.304]]}, "structure_relaxed_by_DFT": {"cell_angstrom": [[-5.374, 4.973, 0.0], [-10.749, -9.945, 0.0], [0.0, 0.0, 29.804]], "elements": ["Al", "Al", "Al", "Al", "Al", "Al", "Al", "Al", "N", "N", "N", "N", "N", "N", "N", "N", "Al", "Al", "Al", "Al", "N", "N", "N", "N", "Al", "Al", "Al", "Al", "N", "N", "N", "N", "Al", "Al", "Al", "Al", "N", "N", "N", "N", "Al", "Al", "Al", "Al", "N", "N", "N", "N", "Al", "Al", "Al", "Al", "Al", "Al", "Al", "Al", "N", "N", "N", "N", "N", "N", "N", "N", "Al", "Al", "Al", "Al", "Al", "Al", "Al", "Al", "N", "N", "N", "N", "N", "N", "N", "N", "Al", "Al", "Al", "Al", "N", "N", "N", "N", "Al", "Al", "Al", "Al", "N", "N", "N", "N", "Tl", "Tl", "Tl", "Tl", "Tl", "Tl", "Tl", "Tl", "Tl", "Tl", "Tl", "Tl", "Tl", "Tl", "Tl", "Tl", "Tl", "Tl", "Tl", "Tl", "Tl", "Tl", "Tl", "Tl", "Tl", "Tl", "Tl", "Tl", "Tl", "Tl", "Tl", "Tl", "Tl", "Tl", "Tl", "Tl", "Tl", "Tl", "Tl", "Tl"], "positions_angstrom": [[-6.111, -5.057, 5.665], [-11.485, -5.057, 5.665], [-0.736, -0.084, 5.665], [-6.111, -0.084, 5.665], [-10.015, -2.571, 5.665], [-10.015, -7.544, 5.665], [-4.64, 2.401, 5.665], [-4.64, -2.571, 5.665], [-6.269, -1.848, 5.5], [-11.644, -1.848, 5.5], [-11.644, -6.821, 5.5], [-6.269, 3.124, 5.5], [-9.856, -4.335, 5.5], [-15.23, -4.335, 5.5], [-4.481, 0.638, 5.5], [-9.856, 0.638, 5.5], [-8.949, -4.956, 6.987], [-14.324, -4.956, 6.987], [-3.575, 0.017, 6.987], [-8.949, 0.017, 6.987], [-8.956, -1.881, 7.018], [-8.956, -6.853, 7.018], [-3.582, 3.092, 7.018], [-3.582, -1.881, 7.018], [-7.175, -2.469, 6.987], [-12.549, -2.469, 6.987], [-12.549, -7.442, 6.987], [-7.175, 2.504, 6.987], [-7.168, -4.367, 7.019], [-12.542, -4.367, 7.019], [-1.794, 0.606, 7.019], [-7.168, 0.606, 7.019], [-6.27, -4.969, 8.59], [-11.645, -4.969, 8.59], [-0.896, 0.004, 8.59], [-6.27, 0.004, 8.59], [-6.27, -1.894, 8.59], [-11.645, -1.894, 8.59], [-11.645, -6.867, 8.59], [-6.27, 3.078, 8.59], [-9.853, -2.483, 8.59], [-9.853, -7.456, 8.59], [-4.479, 2.49, 8.59], [-4.479, -2.483, 8.59], [-9.853, -4.38, 8.59], [-15.228, -4.38, 8.59], [-4.479, 0.592, 8.59], [-9.853, 0.592, 8.59], [-8.956, -4.974, 10.129], [-14.33, -4.965, 10.146], [-3.58, 0.008, 10.134], [-8.951, 0.004, 10.133], [-7.169, -2.478, 10.133], [-12.542, -2.487, 10.134], [-12.539, -7.454, 10.143], [-7.165, 2.493, 10.137], [-8.96, -1.893, 10.132], [-8.963, -6.873, 10.142], [-3.586, 3.08, 10.138], [-3.584, -1.891, 10.136], [-7.165, -4.378, 10.13], [-12.533, -4.384, 10.14], [-1.783, 0.591, 10.143], [-7.161, 0.594, 10.138], [-6.258, -4.962, 11.694], [-11.637, -4.967, 11.726], [-0.884, 0.013, 11.734], [-6.273, 0.019, 11.729], [-9.852, -2.476, 11.719], [-9.854, -7.451, 11.741], [-4.479, 2.507, 11.723], [-4.484, -2.476, 11.712], [-6.258, -1.874, 11.696], [-11.632, -1.879, 11.691], [-11.637, -6.861, 11.714], [-6.265, 3.092, 11.707], [-9.857, -4.367, 11.693], [-15.222, -4.374, 11.728], [-4.493, 0.615, 11.693], [-9.857, 0.606, 11.693], [-8.838, -5.016, 13.1], [-14.226, -5.023, 13.186], [-3.492, -0.03, 13.114], [-8.877, -0.061, 13.142], [-8.929, -1.868, 13.194], [-8.932, -6.809, 13.211], [-3.56, 3.107, 13.217], [-3.581, -1.838, 13.2], [-7.247, -2.529, 13.129], [-12.637, -2.528, 13.122], [-12.615, -7.512, 13.171], [-7.273, 2.445, 13.136], [-7.158, -4.339, 13.188], [-12.54, -4.332, 13.206], [-1.807, 0.622, 13.218], [-7.2, 0.642, 13.21], [-12.805, 5.687, 15.979], [-10.146, 3.103, 15.577], [-11.074, -0.219, 15.249], [-13.566, 2.334, 16.048], [-14.023, -1.227, 16.045], [-14.591, -4.514, 16.091], [-16.684, 1.199, 15.645], [-17.22, -2.098, 16.037], [-6.928, 4.396, 15.759], [-9.731, 6.974, 15.53], [-11.641, 7.496, 18.681], [-8.954, 5.012, 18.524], [-9.53, 1.562, 18.591], [-12.1, 3.986, 18.734], [-12.619, 0.491, 18.639], [-13.116, -3.01, 18.664], [-15.406, 3.12, 18.601], [-15.896, -0.408, 18.679], [-16.474, -3.914, 18.681], [-19.22, -1.496, 18.587], [-12.835, 5.889, 21.279], [-10.148, 3.402, 21.279], [-10.686, -0.078, 21.279], [-13.373, 2.408, 21.279], [-13.91, -1.073, 21.279], [-14.448, -4.554, 21.279], [-16.598, 1.413, 21.279], [-17.135, -2.068, 21.279], [-6.923, 4.397, 21.279], [-9.611, 6.883, 21.279], [-11.581, 7.38, 24.037], [-8.894, 4.894, 24.037], [-9.432, 1.413, 24.037], [-12.119, 3.9, 24.037], [-12.656, 0.419, 24.037], [-13.194, -3.062, 24.037], [-15.343, 2.905, 24.037], [-15.881, -0.576, 24.037], [-16.418, -4.057, 24.037], [-19.106, -1.57, 24.037]]}, "run_times": ["search of a film's placings with PET-MAD (136 atoms): 69 s on 16 vCPUs (Intel Xeon).", "r²SCAN+rVV10 relaxation of a slab, 5 runs (40 to 136 atoms): 78 to 379 s each on 16 vCPUs (Intel Xeon).", "r²SCAN+rVV10 levels of a slab (136 atoms): 131 s on 16 vCPUs (Intel Xeon)."]}